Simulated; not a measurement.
{"formula": "WFePd4", "space_group": "P4/mmm", "property": "magnetic moments under pressure", "method": {"name": "r²SCAN, from cells of slightly less and more volume with the shape and atoms relaxed, at 0 K", "program": "dft", "known_error": "In our tests of r²SCAN on three strongly magnetic metals, the net moment's fall with pressure was within 12% of the measured one in two of them, but three times too small in YFe₂, and in 29 crystals whose d ln m/d ln V was 1 or more, another meta-GGA found no magnetic order in half, and typically differed by a factor of two in the rest."}, "notes": ["The values leave out spin–orbit coupling.", "The remaining notes are on the crystal's structure and ground state.", "r²SCAN puts the magnetic metals Cr, Fe and Co too low in energy beside many of their compounds, so one that has been made can seem unstable, most of all where that element is among its competing phases.", "r²SCAN can give a metal moments that are too large, or that the real one lacks, and can choose the wrong order."], "caution": "The crystal's structure or ground state is in some doubt; see the notes after the results.", "structure": {"cell": {"a": 2.752, "c": 11.566}, "sites": [["W", "1a", 0, 0, 0], ["Fe", "1d", 0.5, 0.5, 0.5], ["Pd", "2g", 0, 0, 0.3464], ["Pd", "2h", 0.5, 0.5, 0.167]], "relaxed_in": "r²SCAN", "starting_structure": "a calculated one from the Alexandria database"}, "values": {"log_moment_slope_with_log_volume": 0.21, "hydrostatic_bulk_modulus_GPa": 200}, "ground_state": {"method": "r²SCAN", "program": "dft", "energy_above_hull_meV_per_atom": 35, "magnetic_order": "antiferromagnetic", "kind_of_order_is_decided_in_this_method": false}, "notes_on_the_results": {"notes": ["With 2% less and more volume (steps of 0.02 in ln V), and the shape and atoms relaxed, in the same magnetic order, the pressure changes by +4.22 and −3.78 GPa, which is a bulk modulus of 200 GPa. Each 1% of volume changes a by 0.32% and c by 0.37%.", "The integral of the spin density's size, which is 0.72 μB per atom, changes by −0.44% when squeezed and by +0.40% when stretched, so d ln m/d ln V is 0.21.", "The remaining notes are on the crystal's structure and ground state.", "The magnetic order is undecided, since the lowest states are too close to rank with confidence."]}, "run_times": {"this_property": ["r²SCAN relaxation in a fixed cell, 5 runs (12 atoms, 676 k-points, spin-polarised): from 35 s (3 steps) to 42 s (2 steps) on 16 vCPUs (AMD EPYC), summing to 3.2 min."]}}